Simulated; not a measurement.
{"formula": "ZrTc2", "space_group": "P6_3/mmc", "property": "phonon-limited electrical resistivity", "method": {"name": "Harmonic phonons and their coupling to the electrons by linear response in r²SCAN, without spin–orbit coupling, and then the Boltzmann equation, whose result our own script scales to the converged plasma energy", "program": "dft", "known_error": "In our tests it gave 0.35 to 1.6 times the measured resistivities of 37 compounds, and typically 0.85 times."}, "notes": ["Its metals are perfectly ordered here, and a real alloy of them may not be. The resistivity is the ordered model's. Scattering by disorder is left out, and can far outweigh the phonons', so the disordered alloy's may be many times higher.", "The mesh of phonons stands for a supercell 16 Å wide. The electrons' smearing of 0.4 eV, with which the phonons were calculated, can hide a weak charge-density wave. For the sums over the Fermi surface, the phonons and their coupling were interpolated onto a much denser mesh.", "The resistivity that is given without an axis is the inverse of the conductivity's mean over directions, the mean free path is a mean too, and the plasma energy a root mean square.", "In our tests on 20 superconductors, λ in r²SCAN was typically 1.5 times the value inferred from experiment."], "caution": "Some of these results are doubtful; see the notes after them.", "structure": {"cell": {"a": 5.2, "c": 8.713}, "sites": [["Zr", "4f", "1/3", "2/3", 0.0622], ["Tc", "2a", 0, 0, 0], ["Tc", "6h", 0.8283, 0.6566, 0.25]], "relaxed_in": "r²SCAN", "starting_structure": "a calculated one from the Materials Project"}, "values": {"resistivity_300K_microohm_cm": 89, "resistivity_by_axis_300K_microohm_cm": {"a": 94, "c": 81}, "resistivity_rise_300K_percent_per_K": 0.35, "resistivity_77K_microohm_cm": 16, "resistivity_of_8nm_wire_along_best_of_three_axes_300K_microohm_cm": 90, "current_weighted_mean_free_path_300K_nm": 1.4, "drude_lifetime_300K_fs": 3.5, "electronic_thermal_conductivity_by_wiedemann_franz_300K_W_per_m_K": 8.2, "plasma_energy_eV": 4.0, "plasma_energy_by_axis_eV": {"a": 3.9, "c": 4.2}, "root_mean_square_fermi_speed_1e6_m_per_s": 0.34, "states_of_both_spins_at_fermi_level_per_eV_per_atom": 0.86, "electron_phonon_coupling_lambda": 1.19, "transport_electron_phonon_coupling": 1.21, "phonon_energy_below_which_half_of_the_transport_coupling_lies_meV": 15, "phonon_energy_below_which_half_of_the_resistivity_at_77K_lies_meV": 13}, "ground_state": {"method": "r²SCAN", "program": "dft", "energy_above_hull_meV_per_atom": 0, "magnetic_order": "none"}, "notes_on_the_results": {"notes": ["In μΩ cm, the resistivity is 1207 times the transport coupling, λ_tr, over the square of the plasma energy in eV, times 0.97 for how fully 300 K excites the phonons, and times 0.99 for the rest: the current favours the states that scatter least, and the bands change within kT of the Fermi level. The rise with temperature and the value at 77 K are by Ziman's formula, which at 77 K lay 10 to 80% above the full Boltzmann equation in our tests.", "The mean free path is so short that a real crystal's resistivity would begin to saturate, below the value given. The wire is a square one along c, the best of three directions at right angles, whose walls scatter every electron diffusely. Wires in other directions may differ: in our two tests on cubic metals, they gave up to 7% more in NiAl, and about twice as much in ReO₃.", "The mean free path isn't scaled to the converged plasma energy, and its convergence with the mesh for the Fermi surface wasn't checked. With an eighth of the points on the mesh for the Fermi surface, the resistivity comes out within 1%, and the wire's differs by under 1%. The full mesh's density of states is within 3% of the converged one. The phonons' own mesh wasn't refined. At q = (0.5, 0, 0) and q = (0.5, 0, 0.5) in the reciprocal axes of the cell that is given, where a distortion would double the primitive cell, the phonons are merely interpolated, so an instability there could be missed."]}, "run_times": {"this_property": ["r²SCAN single point, 2 runs (12 atoms): 9 s (75 k-points) and 34 s (600 k-points) on 4 vCPUs (Intel Xeon).", "r²SCAN relaxation (12 atoms, 245 k-points, 2 steps): 5 s on 16 vCPUs (AMD EPYC).", "r²SCAN DFPT electron–phonon coupling with its ground state, Boltzmann resistivity and Eliashberg equations (12 atoms, 144 k-points, 18-point q-mesh, 3,888-point fine k- and q-mesh): 16 min on 60 vCPUs (AMD EPYC).", "Together these used 16 vCPU-hours."]}}